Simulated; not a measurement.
{"formula": "AlSbO4", "space_group": "Pnc2", "property": "spin–orbit splittings at the band edges", "method": {"name": "r²SCAN with spin–orbit coupling", "program": "dft", "known_error": "In our tests on 11 semiconductors with no atom heavier than tellurium, r²SCAN's split-off energies were typically 5% under the measured ones (in Carrier and Wei, arXiv:cond-mat/0403409), while its gaps are usually too narrow, and its spin splittings have had only one test against measurement (Sakano et al., arXiv:1205.3005)."}, "notes": ["The bands, and so the gap, were made self-consistent with spin–orbit coupling, with no atom moved.", "Coordinates of k are in the reciprocal axes of the conventional cell.", "The remaining notes are on the crystal's structure and ground state.", "The gap in r²SCAN is typically 20 to 30% too narrow, by our tests."], "values": {"r²SCAN_gap_without_the_coupling_eV": 2.86, "r²SCAN_gap_with_the_coupling_eV": 2.87, "valence_top_at": "near k = (0, 0.33, 0)", "conduction_bottom_at": "Γ", "valence_spin_splitting_meV": 3, "conduction_spin_splitting_meV": 0, "conduction_spin_splitting_coefficient_α_eV_Å": "under 0.05"}, "structure": {"cell": {"a": 4.881, "b": 4.489, "c": 5.518}, "sites": [["Al", "2a", 0, 0, 0], ["Sb", "2b", 0.5, 0, 0.3214], ["O", "4c", 0.1667, 0.2341, 0.2735], ["O", "4c", 0.3201, 0.7258, 0.5472]], "relaxed_in": "r²SCAN", "starting_structure": "a calculated one from the Alexandria database"}, "ground_state": {"method": "r²SCAN", "program": "dft", "energy_above_hull_meV_per_atom": 34, "magnetic_order": "none"}, "notes_on_the_results": {"notes": ["Without the coupling, neither edge is a threefold level that lies clear of the other bands, so no split-off energy is given.", "Spins at the valence edge: the band's two branches lie 3.3 meV apart. The edge is a valley away from the k-points at which time reversal makes them meet, so it has no linear coefficient.", "Spins at the conduction edge: the band's two branches lie within 1 meV of each other. Near Γ they have no splitting that is linear in k, or one with a coefficient under 0.05 eV Å. The fit gives about 0.007, which is too small to be resolved here.", "The remaining notes are on the crystal's structure and ground state.", "The crystal lies 34 meV per atom above another structure of this formula, one from OQMD in space group I4_1md."]}, "run_times": {"this_property": ["r²SCAN+SOC single point with band energies (12 atoms, 72 k-points, with a search for the band edges over many further k-points): 18 s on 16 vCPUs (AMD EPYC)."]}}